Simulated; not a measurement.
{"formula": "Be4TeO7", "space_group": "F-43m", "property": "electronic permittivity and Born charges", "method": {"name": "HSE06 perturbation theory, with the ions held, on the structure from r²SCAN", "program": "dft", "known_error": "In our tests of HSE06 on 19 crystals without moments, the electronic permittivity was typically 2% from the measured one, and at worst 35% too low."}, "notes": ["The indices and the reflectance, at normal incidence, hold well below the gap and above the vibrations, and the polarisability is by Clausius and Mossotti's relation.", "Tensors have x along a and y in the plane of a and b, and a Born tensor is that of the atom at its site's listed position, with a row for each direction of the field. An element's sites are numbered in the structure's order.", "The structure's stability wasn't tested in HSE06.", "The values leave out spin–orbit coupling.", "The remaining notes are on the crystal's structure and ground state.", "The gap in r²SCAN is typically 20 to 30% too narrow, by our tests."], "structure": {"cell": {"a": 7.581}, "sites": [["Be", "16e", 0.373, 0.373, 0.373], ["Te", "4a", 0, 0, 0], ["O", "4c", 0.25, 0.25, 0.25], ["O", "24f", 0.2533, 0, 0]], "relaxed_in": "r²SCAN", "starting_structure": "a measured one from the Crystallography Open Database"}, "values": {"electronic_permittivity": 3.07, "refractive_index": 1.75, "principal_refractive_indices": [1.751, 1.751, 1.751], "birefringence": 0.0, "reflectance_below_the_gap": 0.075, "electronic_polarisability_Å3_per_formula_unit": 10.6, "electronic_permittivity_tensor": [[3.07, 0, 0], [0, 3.07, 0], [0, 0, 3.07]], "born_charges_e": [{"site": "Be", "mean": 1.98, "tensor": [[1.98, -0.19, -0.19], [-0.19, 1.98, -0.19], [-0.19, -0.19, 1.98]]}, {"site": "Te", "mean": 5.01}, {"site": "O1", "mean": -1.75}, {"site": "O2", "mean": -1.86, "tensor": [[-2.53, 0, 0], [0, -1.53, -0.46], [0, -0.46, -1.53]]}]}, "ground_state": {"method": "r²SCAN", "program": "dft", "energy_above_hull_meV_per_atom": 0, "magnetic_order": "none"}, "run_times": {"this_property": ["HSE06 single point (12 atoms, 4×4×4 k-mesh): 12 s on 16 vCPUs (AMD EPYC).", "HSE06 DFPT permittivity and Born charges with their ground state (12 atoms, 4×4×4 k-mesh, further k-points of its own for the field's response): 30 s on 16 vCPUs (AMD EPYC).", "Together these used 11 vCPU-minutes."]}}